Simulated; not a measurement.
{"formula": "TiV8", "space_group": "I4/mmm", "property": "Bader charges", "method": {"name": "r²SCAN, with Bader's analysis of the density", "program": "our DFT code", "known_error": "In our tests on over 100 crystals, our DFT code's and VASP's mean charges of an element differed by 0.01 e in the median, and by about 0.3 e at most, in perchlorates, where our DFT code's match a calculation with all the electrons."}, "notes": ["Sites are numbered by element in the order of the structure's list, and are given only where an element's atoms differ by 0.05 e or more.", "A Bader charge is not an oxidation state: in a salt it's usually smaller, and in an alloy it also counts how the atoms share the space.", "Our own script averages the atoms' charges, and gives any maximum of the density on a bond between two like atoms of a non-metal or metalloid to those atoms.", "Electrons between the atoms, as in an electride, count as an atom's unless the density has a maximum there."], "caution": "The crystal's structure or ground state is in some doubt; see the notes after the results.", "structure": {"cell": {"a": 7.465, "c": 4.484}, "sites": [["Ti", "2a", 0, 0, 0], ["V", "8h", 0.3317, 0.3317, 0], ["V", "8i", 0.3394, 0, 0]], "relaxed_in": "r²SCAN", "starting_structure": "a calculated one from the Alexandria database"}, "values": {"mean_charges_e": {"Ti": 0.81, "V": -0.1}, "charges_of_unlike_sites_e": {"V1": -0.13, "V2": -0.08}, "mean_basin_volumes_Å3": {"Ti": 11.4, "V": 14.2}}, "ground_state": {"method": "r²SCAN", "program": "our DFT code", "energy_above_hull_meV_per_atom": 107, "magnetic_order": "antiferromagnetic"}, "notes_on_the_results": {"notes": ["The remaining notes are on the crystal's structure and ground state.", "DFT often gives a metal weak moments that the real one lacks, so this one's may not be real.", "In its magnetic order, a distortion strains the crystal by up to 1.5%, which is averaged out in the structure that is given."]}, "run_times": {"this_property": ["Our DFT code, r²SCAN single point with Bader charges (9 atoms, 768 k-points, spin-polarised): 82 s on 16 vCPUs (Intel Xeon)."]}}